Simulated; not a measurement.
{"formula": "K3Na2AlF9", "space_group": "P-3m1", "property": "orbital make-up of the electronic states", "method": {"name": "r²SCAN, with Löwdin's projections of the states", "program": "our DFT code", "known_error": "In our tests on 61 crystals, our DFT code and VASP agreed within 0.05 eV on a centre and 1 point on a share nine times in ten, but another choice of orbitals often changes a share by 10 to 60% of itself, and typically moves a centre by 0.1 eV, or by 0.3 for an early metal's d and 0.7 for a metal's p."}, "notes": ["Our DFT code projects the states on free atoms' orbitals, made orthogonal by Löwdin's method, and our own script averages over energy, so counts and shares are approximate.", "A shell's centre is the mean energy of the middle 80% of its filled states, over all its element's atoms, and its marks are the means around their 10% and 90% points. Its count includes its share of the bonds, so a formally empty shell has one too.", "What a shell has below the lowest energy that is counted, as in the 2s bands of N, O and F, is left out, so its count can be short.", "Energies are from the Fermi level, and states are counted down to −12 eV, or −17 for K 3p. A shell may have gaps between its marks, so its centre is a mean and needn't be a level. Weight in a distant band can pull a mark far out, and the centre too.", "Densities of states are of both spins, and are converged to about 5%, except beside narrow peaks and in dips. Those at the Fermi level are averaged over about 0.1 eV, so beside a steep edge they take in its tail.", "The empty d shell of K isn't projected on, though those of Ca, Sr and Ba are. So the other atoms' figures take in part of that weight, and can read up to about a fifth higher than they would beside one of those three.", "The rest of the states lies in shells that aren't named, such as most elements' outer s, or in no orbital, as between the atoms. Most metals' empty p shells aren't projected on, so their neighbours' counts and shares take in part of that weight.", "The remaining notes are on the crystal's structure and ground state.", "r²SCAN can give a metal moments that are too large, or that the real one lacks, and can choose the wrong order."], "caution": "The crystal's structure or ground state is in some doubt; see the notes after the results.", "values": {"filled_shells": {"K 3p": {"electrons_per_atom": 6.0, "centre_eV": -9.75, "lower_mark_eV": -9.8, "upper_mark_eV": -9.7}, "Al 3p": {"electrons_per_atom": 0.5, "centre_eV": -2.84, "lower_mark_eV": -4.7, "upper_mark_eV": -1.9}, "F 2p": {"electrons_per_atom": 5.7, "centre_eV": -1.43, "lower_mark_eV": -2.9, "upper_mark_eV": -0.4}}, "states_at_the_fermi_level_per_eV_per_atom": 0.24, "mean_states_per_eV_per_atom_in_ranges_from_the_fermi_level": {"−1.5 to 0 eV": 1.34, "−0.3 to 0 eV": 0.64, "0 to 0.3 eV": 0.22, "0 to 1.5 eV": 0.044}, "shares_at_the_fermi_level_percent": {"F 2p": 99, "the rest": 1}, "states_at_the_fermi_level_per_eV_per_atom_of_its_element": {"Al 3p": 0.0, "F 2p": 0.4}}, "structure": {"cell": {"a": 5.718, "c": 7.389}, "sites": [["K", "1a", 0, 0, 0], ["K", "2d", "1/3", "2/3", 0.3292], ["Na", "2d", "1/3", "2/3", 0.8014], ["Al", "1b", 0, 0, 0.5], ["F", "3e", 0.5, 0, 0], ["F", "6i", 0.149, 0.851, 0.6413]], "relaxed_in": "r²SCAN", "starting_structure": "a calculated one from the Alexandria database"}, "ground_state": {"method": "r²SCAN", "program": "our DFT code", "energy_above_hull_meV_per_atom": 44, "magnetic_order": "ferromagnetic", "kind_of_order_is_decided_in_this_method": false}, "notes_on_the_results": {"notes": ["Within 1.5 eV of the Fermi level the density of states, per eV and atom and averaged over about 0.1 eV, is highest (2.34) at −0.85 eV. It stays above half of that from −1.63 to −0.68 eV, which reaches beyond those 1.5 eV. Within 1.5 eV of the Fermi level it is lowest (0.000) at the upper end of that range.", "The remaining notes are on the crystal's structure and ground state.", "The magnetic order is undecided, since the lowest states are too close to rank with confidence.", "The ground state's Fermi level lies about 0.2 eV below a gap of about 7.7 eV, with 1 hole between them for every 15 atoms. The crystal's carriers and moments are those of holes in its anions' p bands. A functional without exact exchange spreads such holes too far, and so can a hybrid on the same symmetric structure. A real crystal would probably trap them, on single anions or in bonds between two, and not be a magnetic metal."]}, "run_times": {"this_property": ["Our DFT code, r²SCAN single point with density of states (15 atoms, 245 k-points, 1,521-point k-mesh for the density of states, spin-polarised): 32 s on 16 vCPUs (Intel Xeon)."]}}